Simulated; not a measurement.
{"what": "Modifying a surface, as before an etch: added I, on bare Rh(100)", "coverage": "16 I atoms in the cell, which is 13.9 per nm², or 1 for each (1×1) cell of the unreconstructed face", "series": "The coverage changes, through 1, 4, 8, 12 and 16 in the cell.", "method": "Plane-wave PAW DFT in our DFT code, with a smooth cutoff centred on 570 eV, a Γ-centred 3×3 mesh, a dipole correction, and Gaussian smearing of 0.2 eV, extrapolated to zero. Slabs and gases were relaxed in r²SCAN+rVV10. RPBE and rev-vdW-DF2 are single points on the r²SCAN+rVV10 structures and lattice, and of those only rev-vdW-DF2 has dispersion. The cell keeps the untreated lattice, so a modified layer can be strained. Energies have no zero-point, thermal or spin–orbit terms, and none is a barrier. Each slab's energy had a search for lower electronic states, spin-polarised ones included. Each gas is the lowest of a few shapes, in each functional's own lowest spin, which needn't be the measured ground state.", "starting_surface": "Rh₈₀, over 114.8 Å². The slab was cut from the bulk crystal, with 5 atomic layers. The lowest 2 are held at the bulk's places.", "search": "Basin hopping with short anneals, on the learned potentials PET-MAD-XS and PET-MAD-S (1.6), which have no spin, tried 33,901 structures, with the added atoms on the surface, in its bonds and beneath it. From the lowest, 400 more were tried on another learned potential. The lowest structures on like materials, at a lower coverage (repeated at other sites) and with other added elements were also tried here, first on a learned potential. The structure shown was missed by this coverage's own search, and made from the lowest on a material with other elements of the same groups. The surface's own atoms could move, but none was added or lost. A structure didn't count if a molecule had come off, if two like added atoms had bonded, if one lay among the held atoms, or if it stood over 6 Å above the starting top. DFT calculated 21 of them and relaxed 12, with PET-MAD-S choosing the optimiser's steps. DFT ranked them without spin, apart from the few that had a search for lower states, and then tried 15 of the others again with spin. The lowest in this cell needn't be the real surface's form, nor one that it can reach.", "known_errors": "This kind's check against measurements passed for structures, and missed for energies and levels. In r²SCAN+rVV10, 25 bond lengths of adatoms on metals, Si and Ge were off by a mean 1.3% (0.03 Å), and the commonest site was right in all 30 layers, though for I on Ni(100) the lowest structure was a rebuilt one, and not the measured overlayer. It overbound H, O, Cl and I on metals by a mean 12% of the bond to the free atom (0.41 eV in 14 cases, against a mark of 8%), and by 28% in the four with a halogen. On those 14, rev-vdW-DF2 erred by 12% and RPBE by 5%. They take the lowest calculated coverage, which can be below the measured one. In r²SCAN+rVV10, eight changes of a work function, ionisation energy or electron affinity were off by a mean 38% (0.51 eV, against a mark of 25%), and 11 of 12 measured signs were right. The largest error was 87% (2.6 eV), for O on diamond, where the search found a rebuilt layer that the real surface needn't have. Against nine measured enthalpies of reactions among main-group gases, the bare electronic energies were off by a mean 2% (0.16 eV) in r²SCAN+rVV10, 8% in RPBE, 5% in rev-vdW-DF2 and 2% in HSE06. Against four of tungsten's fluorides, which also lack spin–orbit coupling, r²SCAN+rVV10 overbound by a mean 7% (0.9 eV). Removal energies haven't been checked against measurements, and aren't etch rates. They can jump by several eV between coverages, with how well the hole heals. Of about 1,600 whose remaining atoms another calculation also reached, a fifth were over 10% lower with the rest in its lowest known form. RPBE's removal energies can be far below the others'. In one test each on Si, TiN and HfO₂, relaxing the slabs in RPBE at its own volume raised them by 1, 5 and 19% (up to 0.65 eV), which closed under a fifth of that difference. A second search, twice as hard and from another seed, ended over 0.05 eV a cell above or below the first in 3 of 78 plain overlayers, and in 33 of 76 rebuilt layers. Those 33 differed by a median 3% of the mean reaction energy (0.04 eV), and four by over 10%. On the same structures and one k-point, VASP differed from our DFT code by a mean 0.7% in both 173 reaction energies (0.01 eV) and 100 removal energies (0.03 eV). Lower structures can still have been missed. A rebuilt layer's shift of levels depends on the structure that its search ended in, which all the methods share. In 76 such layers a second search moved it by a mean 22% (0.24 eV) in r²SCAN+rVV10, and by up to 2 eV, with a change of sign. It moved 78 plain overlayers' shifts by a mean 4%, and seven of those by 0.05 to 0.5 eV.", "doubts": ["Some of these results are doubtful; see the notes after them."], "lowest_structure_in_r²SCAN+rVV10": "Back bonds broken in the cell: 16. Added atoms that lie beneath a neighbour: 2. Atoms other than H, N, O, S and halogens that lie over 1.2 Å from the starting places that they best match: 2 Rh (up to 4.6 Å; 2 lifted by over 1.5 Å, and at most 4.2).", "reaction_energies_eV (negative is downhill)": [{"reaction": "1/2 I₂(g) → I(surface)", "mean_from_the_starting_surface": {"r²SCAN+rVV10": -1.46, "RPBE": -0.65, "rev-vdW-DF2": -1.27}, "methods_on_its_sign": "they agree", "mean_from_12_to_16_in_the_cell": {"r²SCAN+rVV10": -0.42, "RPBE": 0.22, "rev-vdW-DF2": -0.37}}, {"reaction": "I(g) → I(surface)", "mean_from_the_starting_surface": {"r²SCAN+rVV10": -2.5, "RPBE": -1.65, "rev-vdW-DF2": -2.38}, "methods_on_its_sign": "they agree"}, {"reaction": "HI(g) → I(surface) + 1/2 H₂(g)", "mean_from_the_starting_surface": {"r²SCAN+rVV10": -1.41, "RPBE": -0.62, "rev-vdW-DF2": -1.26}, "methods_on_its_sign": "they agree"}], "taking_off_an_atom": {"about": "The energy to take one atom of the surface into the gas, alone or with ligands from within 5 Å. PET-MAD-S ranked up to 12 unlike atoms that have enough within that reach, mostly with only their own and the nearest others, and DFT relaxed what the easiest of those left behind. That had no further search, so each value is an upper bound on its reaction's energy in this cell. A lone atom was taken from a modified site. Bonds and moves are net changes, since a like atom can drop into the hole. Only these products were tried.", "from_this_surface": [{"leaves_as": "RhI₄(g)", "its_unpaired_electrons_in_r²SCAN+rVV10": 1, "energy_eV": {"r²SCAN+rVV10": 2.15, "RPBE": -0.76, "rev-vdW-DF2": 2.03}, "methods_on_the_sign": "they disagree, though the two with dispersion agree", "bonds_cut": {"Rh–I": 1}, "its_ligands": "It had 4 of its 4 ligands already.", "atoms_tried": 2, "largest_move_of_the_rest_Å": 0.19, "doubts": ["Some of these results are doubtful; see the notes after them."], "notes_on_the_results": {"doubts": ["It's magnetic in r²SCAN+rVV10 (8.3 μB over all atoms) but hardly or not at all in RPBE, so that may be r²SCAN's known excess of magnetism."]}}], "from_the_starting_surface": [{"leaves_as": "Rh(g)", "its_unpaired_electrons_in_r²SCAN+rVV10": 3, "energy_eV": {"r²SCAN+rVV10": 6.48, "RPBE": 5.55, "rev-vdW-DF2": 6.83}, "methods_on_the_sign": "they agree", "bonds_cut": {"Rh–Rh": 8}, "atoms_tried": 1, "largest_move_of_the_rest_Å": 0.04, "doubts": ["Some of these results are doubtful; see the notes after them."], "notes_on_the_results": {"doubts": ["In r²SCAN+rVV10 the program warned of: unconfirmed nonmagnetic state."]}}], "gave_no_value": ["RhI₃"]}, "the_modified_layer": {"about": "All in r²SCAN+rVV10, as means over each group. For the surface's own atoms, two numbers are the values before and after the modification. Bonds are judged by distance. A back bond joins two of the starting surface's atoms, other than H and terminal groups, and counts as broken once it's 25% longer or another atom has gone into it. ICOHP (more negative for a stronger covalent bond, and not a bond energy) and the bond order ICOBI come from our DFT code's own, still provisional projection, and compare only between bonds of the same elements. Bader's charges are left out where their basins are in doubt. Löwdin's depend on the projection, and show only trends.", "added_atoms": [{"atoms": "8 I, bonded to 1 Rh", "height_over_those_Å": 0.31, "Bader_charge_e": -0.23, "Löwdin_charge_e": -0.21, "I–Rh": {"length_Å": 2.63, "ICOHP_eV": -2.32, "ICOBI": 0.48}}, {"atoms": "4 I, bonded to 4 Rh", "height_over_those_Å": 1.87, "Bader_charge_e": 0.12, "Löwdin_charge_e": 0.32, "I–Rh": {"length_Å": 2.663, "ICOHP_eV": -1.73, "ICOBI": 0.28}}, {"atoms": "2 I, bonded to 3 Rh", "height_over_those_Å": 1.81, "Bader_charge_e": 0.07, "Löwdin_charge_e": 0.23, "I–Rh": {"length_Å": 2.621, "ICOHP_eV": -2.03, "ICOBI": 0.34}}, {"atoms": "2 I, bonded to 4 Rh, with at least one of those over 0.6 Å above it", "height_over_those_Å": 0.63, "Bader_charge_e": 0.2, "Löwdin_charge_e": 0.42, "I–Rh": {"length_Å": 2.588, "range_Å": [2.52, 2.7], "ICOHP_eV": -2.09, "ICOBI": 0.34}}], "lowest_and_highest_added_atom_over_the_starting_top_Å": [1.69, 4.57], "mean_distance_to_the_nearest_like_added_atom_Å": {"I": 3.64}, "the_surface's_atoms": [{"atoms": "14 Rh, bonded to 2 I of the added atoms", "rise_Å": 0.03, "Bader_charge_e": [-0.04, 0.01], "change_of_Löwdin_charge_e": 0.03, "back_bonds_an_atom": {"before": 8.0, "kept": 7.4, "broken": 0.6}, "kept_back_bonds": {"to": "Rh", "length_Å": [2.648, 2.666], "ICOHP_eV": [-1.32, -1.23], "ICOBI": [0.266, 0.238]}}, {"atoms": "2 lifted Rh, bonded to 5 I of the added atoms", "rise_Å": 4.19, "Bader_charge_e": [-0.04, 0.23], "change_of_Löwdin_charge_e": 0.2, "back_bonds_an_atom": {"before": 8.0, "kept": 0.0, "broken": 8.0}}], "broken_back_bonds_in_the_cell": 16, "the_cell's_net_and_summed_absolute_moments_μB": {"after": [8.2, 9.2], "note": "8.4 of that last sum lies on the held atoms at the slab's back, and not in the modified layer."}}, "levels_eV": {"work_function_before_and_after": {"r²SCAN+rVV10": [5.2, 5.98], "RPBE": [4.92, 5.63], "rev-vdW-DF2": [5.38, 5.89]}, "its_change": {"r²SCAN+rVV10": 0.78, "RPBE": 0.71, "rev-vdW-DF2": 0.51}}, "other_structures": {"others_that_r²SCAN+rVV10_relaxed_to_within_0.01_to_0.2_eV_a_cell": 1, "some_with_other_sites_or_bonds (which needn't be the next lowest)": [{"r²SCAN+rVV10_energy_above_this_one_eV_a_cell": 0.17, "added_atoms": "8 I bonded to 1 Rh; 3 I bonded to 3 Rh; 3 I bonded to 4 Rh; 1 I bonded to 4 Rh, with at least one of those over 0.6 Å above it; 1 I bonded to 5 Rh, with at least one of those over 0.6 Å above it. Broken bonds of the surface's own: 16."}, {"r²SCAN+rVV10_energy_above_this_one_eV_a_cell": 0.57, "added_atoms": "8 I bonded to 2 Rh; 4 I bonded to 4 Rh; 4 I bonded to 5 Rh, with at least one of those over 0.6 Å above it. Broken bonds of the surface's own: 32."}]}, "structure": {"about": "Relaxed in r²SCAN+rVV10, in Cartesian Å, and without its 32 deepest atoms.", "cell": [[10.714, 0.0, 0.0], [0.0, 10.714, 0.0], [0.0, 0.0, 27.0]], "added": ["I 8.01 0.08 14.08", "I 10.63 2.70 14.08", "I 2.65 5.44 14.08", "I 5.27 8.06 14.08", "I 5.41 2.69 13.94", "I 0.05 8.05 13.94", "I 8.02 5.30 13.94", "I 2.67 10.66 13.94", "I 5.35 0.00 11.43", "I 10.71 5.36 11.43", "I 8.02 8.05 11.39", "I 2.66 2.70 11.39", "I 10.70 0.02 11.35", "I 5.34 5.37 11.35", "I 8.23 2.49 11.20", "I 2.87 7.84 11.20"], "others": ["Rh 8.02 2.69 13.70", "Rh 2.66 8.05 13.70", "Rh 9.37 6.70 9.56", "Rh 4.01 1.34 9.56", "Rh 6.71 4.00 9.55", "Rh 1.36 9.36 9.55", "Rh 6.68 6.69 9.54", "Rh 9.38 9.40 9.54", "Rh 1.32 1.33 9.54", "Rh 4.02 4.04 9.54", "Rh 6.69 9.38 9.54", "Rh 1.33 4.02 9.54", "Rh 9.39 4.03 9.52", "Rh 4.03 9.39 9.52", "Rh 6.68 1.32 9.52", "Rh 1.33 6.68 9.52", "Rh 5.34 5.37 7.71", "Rh 10.70 0.01 7.71", "Rh 8.03 8.04 7.71", "Rh 2.68 2.68 7.71", "Rh 2.69 8.02 7.70", "Rh 8.05 2.67 7.70", "Rh 5.34 8.02 7.68", "Rh 10.70 2.66 7.68", "Rh 8.06 0.02 7.68", "Rh 2.70 5.37 7.68", "Rh 5.36 0.00 7.67", "Rh 10.71 5.36 7.67", "Rh 5.36 2.69 7.65", "Rh 8.03 5.35 7.65", "Rh 0.01 8.04 7.65", "Rh 2.67 10.71 7.65", "Rh 4.02 6.69 5.80", "Rh 9.38 1.34 5.80", "Rh 4.01 1.34 5.78", "Rh 9.37 6.70 5.78", "Rh 6.70 1.34 5.78", "Rh 1.34 6.70 5.78", "Rh 4.02 9.37 5.78", "Rh 9.37 4.01 5.78", "Rh 6.69 6.70 5.78", "Rh 1.34 1.34 5.78", "Rh 4.02 4.02 5.78", "Rh 9.38 9.38 5.78", "Rh 6.69 4.02 5.77", "Rh 1.34 9.38 5.77", "Rh 6.70 9.37 5.77", "Rh 1.34 4.02 5.77"]}, "notes_on_the_results": {"doubts": ["It's magnetic in r²SCAN+rVV10 (9.2 μB over all atoms) but hardly or not at all in RPBE, so that may be r²SCAN's known excess of magnetism.", "Of the starting surface: In r²SCAN+rVV10 the program warned of: unconfirmed nonmagnetic state."]}, "run_times": ["r²SCAN+rVV10 relaxation of the starting surface in our DFT code, with other functionals' single points (80 atoms): 3,024 s on 16 vCPUs (AMD EPYC).", "r²SCAN+rVV10 relaxations of a gas in our DFT code, with other functionals' single points, 6 runs (1 to 5 atoms): 29 to 2,339 s each on 8 vCPUs (AMD EPYC).", "relaxations with the treatment undone, on the learned potential PET-MAD-S (1.6): 36 s on 32 vCPUs (AMD EPYC 9755).", "r²SCAN+rVV10 relaxations of the surfaces that products leave behind, in our DFT code, with other functionals' single points, 3 runs (79 to 92 atoms): 1,447 to 6,980 s each on 32 vCPUs (AMD EPYC, Intel Xeon 6975P-C).", "basin hopping on the learned potentials PET-MAD-XS and PET-MAD-S (1.6), 2 runs (96 atoms): 4,117 to 4,263 s each on 16 vCPUs (AMD EPYC, Intel Xeon).", "random changes to structures, with no calculation, 2 runs: 9 to 11 s each on 4 vCPUs (AMD EPYC).", "relaxations with a learned potential, and not DFT, 6 runs (96 atoms): 1 to 20 s each on one shared H100.", "r²SCAN+rVV10 relaxations of a coverage's candidates in our DFT code, with other functionals' single points, 3 runs (96 atoms): 6,281 to 17,232 s each on 32 vCPUs (AMD EPYC 9755, Intel Xeon).", "a look for atoms to remove, on the learned potential PET-MAD-S (1.6): 17 s on 32 vCPUs (AMD EPYC 9755)."]}